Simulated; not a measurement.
{"formula": "Ba2AuGa", "space_group": "R3m", "property": "optical response and colour of a metal", "method": {"name": "r²SCAN+rVV10", "program": "dft", "known_error": "In our tests on 21 metals, its reflectance near 633 nm missed the measured one by 4 percentage points in the median, but by 19 to 28 in copper, TiN and AuAl₂, and in an earlier test by 38 in VN."}, "notes": ["The spectrum is that of independent particles, without local fields or spin–orbit coupling. The free electrons' damping isn't calculated, but taken as 0.1 eV. The transitions between bands are smeared by 0.1 eV, and their lifetimes, which would smooth peaks and dips, are left out.", "A reflectance is a flat surface's at normal incidence, and the colour is that of its mirror reflection in daylight. They and ε are means over polarisations. The film is free-standing and has that mean ε, and the sunlight is AM1.5G. The sphere is far smaller than the wavelength, and a value for a range is a mean over photon energy.", "r²SCAN+rVV10 puts the filled d bands of Au too high, so any transitions from them begin too low, in a true metal by some tenths of an eV. These are the figures of the magnetic order that is given, and can change much with that order. The plasma energy and colour can be far off if the moments are false. Local fields would change ε most for light polarised perpendicular to its layers.", "The lowest plasmon is taken as the first energy at which ε₁ rises through zero with an ε₂ under 2, or under 5 if that zero is sharp. The strongest peak of energy loss can lie far higher."], "caution": "The crystal's structure or ground state is in some doubt; see the notes after the results.", "values": {"unscreened_plasma_energy_of_free_electrons_eV": 2.7, "least_unscreened_plasma_energy_over_polarisations_eV": 1.87, "polarisation_of_plasmon_and_onset": "across c", "lowest_plasmon_eV": 7.22, "interband_onset_eV": null, "reflectance_percent": {"450 nm": 48, "550 nm": 56, "633 nm": 60, "650 nm": 60}, "permittivity_at_633_nm": {"ε1": -7.8, "ε2": 10}, "interband_ε2": {"0.5 eV": 32, "0.75 eV": 36, "1 eV": 34, "1.25 eV": 27, "1.5 eV": 18, "2 eV": 9.1, "3 eV": 3.0, "5 eV": 4.7}, "plasmonic_quality_−ε1/ε2_at_633_nm": 0.79, "colour_CIELAB": {"L*": 80, "a*": -3, "b*": 10, "C*": 10}, "sunlight_absorbed_by_an_opaque_piece_percent": 43, "daylight_through_a_10_nm_film_percent": 49, "width_of_hyperbolic_range_eV": 0.0, "absorption_of_a_small_sphere_in_water_um2_per_um3": {"400 to 700 nm": 43, "700 to 1350 nm": 7.2}, "mean_interband_ε2_from_800_to_2500_nm": 31}, "structure": {"cell": {"a": 4.622, "c": 25.869}, "sites": [["Ba", "3a", 0, 0, 0], ["Ba", "3a", 0, 0, 0.1636], ["Au", "3a", 0, 0, 0.4151], ["Ga", "3a", 0, 0, 0.7486]], "relaxed_in": "r²SCAN+rVV10", "starting_structure": "a calculated one from the Alexandria database"}, "ground_state": {"method": "r²SCAN+rVV10", "program": "dft", "energy_above_hull_meV_per_atom": 69, "magnetic_order": "ferromagnetic", "kind_of_order_is_decided_in_this_method": false}, "notes_on_the_results": {"notes": ["The free electrons' plasma energy is 2.70 eV (3.0 across c and 1.9 along c). The plasmon is given for light polarised across c, where the crystal conducts best. That polarisation's ε₁ first rises through zero at 0.44 eV, but with an ε₂ of 39 that is too damped to count as a plasmon. The lowest zero that is sharp, or has little loss, is the plasmon at 7.22 eV. By axis, the lowest plasmons are: 7.22 eV (a zero at 0.44 eV is too damped) across c and 6.66 eV (a zero at 0.30 eV is too damped) along c.", "Up to 8 eV, the mean ε₂ of the transitions between bands has local peaks of 39 at 0.7 eV, 4.6 at 3.8 eV and 5.0 at 5.2 eV. For light polarised across c, the ε₂ of the transitions between bands is already over 1 at 0.3 eV, the lowest energy that is looked at, so no onset is given. A clear window, in which it stays under 1 just above the plasmon, is looked for only where the plasmon lies under 5 eV.", "At 633 nm, by axis, ε is −11 + 12i across c and −2.2 + 5.5i along c. Depending on the polarisation, it reflects 68% across c and 44% along c, a contrast of 24 points.", "Between 0.5 and 5 eV, a small sphere of it in water absorbs with its most prominent peak at 2.80 eV, where its cross-section for each volume is 88 μm² per μm³ and ε is −3.2 + 2.5i for the polarisation that absorbs most. The sphere's plasmon needs ε₁ near −3.5 and a small ε₂.", "From 2.39 eV to 3.40 eV, ε₁ is negative for one polarisation and positive for another, and that is the widest of several such stretches. But to count as hyperbolic it has to be larger in size than ε₂ in both, and no such range is 0.05 eV wide. Within that stretch it comes nearest at 2.95 eV, where ε is −1.7 + 2.5i across c and 2.5 + 3.6i along c.", "The remaining notes are on the crystal's structure and ground state.", "The magnetic order is undecided, since no order with opposed spins was tried. DFT often gives a metal weak moments that the real one lacks, so this one's may not be real."]}, "run_times": {"this_property": ["r²SCAN+rVV10 single point with independent-particle optics (4 atoms, 1,350 k-points, 80 bands, k·p interpolation between the k-points, spin-polarised): 61 s on 16 vCPUs (AMD EPYC)."]}}